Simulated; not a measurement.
{"formula": "SrMg3Cu2", "space_group": "P6/mmm", "property": "plasma frequency and Fermi velocity", "method": {"name": "r²SCAN", "program": "The DFT code and BoltzTraP2 26.3.1", "known_error": "In our tests on 28 metals, its plasma frequencies missed the measured ones by 13% in the median and were mostly too high, most of all in the magnets Fe and FeSn, at 1.7 and 2.6 times the measured."}, "notes": ["BoltzTraP2 interpolated the bands from 2100 irreducible k-points. The sums over the Fermi surface are at 300 K, without spin–orbit coupling. The plasma frequency is Drude's, unscreened. All electrons are taken to have one mean free path λ, which isn't calculated. Correlations that make electrons heavier are left out."], "values": {"plasma_frequency_eV": 4.82, "rms_fermi_velocity_1e5_m_per_s": 6.63, "resistivity_times_mean_free_path_1e-16_ohm_m2": 15.2, "lowest_plasma_frequency_eV": 3.9, "highest_plasma_frequency_eV": 6.27, "resistivity_times_mean_free_path_along_best_axis_1e-16_ohm_m2": 9.61, "resistivity_times_mean_free_path_along_worst_axis_1e-16_ohm_m2": 21.5}, "structure": {"cell": {"a": 10.147, "c": 4.42}, "sites": [["Sr", "1a", 0, 0, 0], ["Sr", "2d", "1/3", "2/3", 0.5], ["Mg", "3f", 0.5, 0, 0], ["Mg", "6k", 0.2974, 0, 0.5], ["Cu", "6l", 0.1834, 0.3668, 0]], "relaxed_in": "r²SCAN", "starting_structure": "a calculated one from the Alexandria database"}, "ground_state": {"method": "r²SCAN", "program": "dft", "energy_above_hull_meV_per_atom": 60, "magnetic_order": "none"}, "notes_on_the_results": {"notes": ["The plasma frequency is 3.90 eV in the ab plane and 6.27 along c, with a root mean square of 4.82. On their own k-mesh, these sums have 0.44 states per eV and atom at the Fermi level.", "The resistivity times λ is 21.5 × 10⁻¹⁶ Ω m² in the ab plane and 9.61 along c, with a harmonic mean of 15.2."]}, "run_times": {"this_property": ["r²SCAN single point with band energies, 13 runs (18 atoms, 144 k-points): from 10 s (bands at 30 k-points) to 98 s (bands at 700 k-points) on 16 vCPUs, summing to 11 min.", "BoltzTraP2, band interpolation and Boltzmann transport, 6 runs (18 atoms): from 6 s (10 bands, 30 irreducible k-points) to 60 s (11 bands, 2,100 irreducible k-points) on 4 vCPUs (AMD EPYC), summing to 1.8 min.", "Together these used 3.0 vCPU-hours."]}}